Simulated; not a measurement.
{"formula": "HfIrAs", "space_group": "F-43m", "property": "optical response and colour of a metal", "method": {"name": "r²SCAN", "program": "dft", "known_error": "In our tests on 21 metals, its reflectance near 633 nm missed the measured one by 4 percentage points in the median, but by 19 to 28 in copper, TiN and AuAl₂, and in an earlier test by 38 in VN."}, "notes": ["The spectrum is that of independent particles, without local fields or spin–orbit coupling. The free electrons' damping isn't calculated, but taken as 0.1 eV. The transitions between bands are smeared by 0.1 eV, and their lifetimes, which would smooth peaks and dips, are left out.", "A reflectance is a flat surface's at normal incidence, and the colour is that of its mirror reflection in daylight. They and ε are means over polarisations. The film is free-standing and has that mean ε, and the sunlight is AM1.5G. The sphere is far smaller than the wavelength, and a value for a range is a mean over photon energy."], "caution": "Some of these results are doubtful; see the notes after them.", "structure": {"cell": {"a": 6.098}, "sites": [["Hf", "4a", 0, 0, 0], ["Ir", "4c", 0.25, 0.25, 0.25], ["As", "4b", 0.5, 0.5, 0.5]], "relaxed_in": "r²SCAN", "starting_structure": "a calculated one from the Alexandria database"}, "values": {"unscreened_plasma_energy_of_free_electrons_eV": null, "lowest_plasmon_eV": null, "interband_onset_eV": null, "reflectance_percent": {"450 nm": 45, "550 nm": 43, "633 nm": 40, "650 nm": 40}, "permittivity_at_633_nm": {"ε1": 19, "ε2": 5.3}, "interband_ε2": {"0.5 eV": 5.0, "0.75 eV": 4.5, "1 eV": 4.3, "1.25 eV": 4.2, "1.5 eV": 4.4, "2 eV": 5.5, "3 eV": 16, "5 eV": 13}, "colour_CIELAB": {"L*": 71, "a*": 0, "b*": -3, "C*": 3}, "sunlight_absorbed_by_an_opaque_piece_percent": 60, "daylight_through_a_10_nm_film_percent": 33, "absorption_of_a_small_sphere_in_water_um2_per_um3": {"400 to 700 nm": 4.3, "700 to 1350 nm": 1.4}, "mean_interband_ε2_from_800_to_2500_nm": 4.4}, "ground_state": {"method": "r²SCAN", "program": "dft", "energy_above_hull_meV_per_atom": 0, "magnetic_order": "none"}, "notes_on_the_results": {"notes": ["In this method it is a semimetal, whose few free carriers depend on how the Fermi level is smeared. Their plasma energy comes out about 0.3 eV, which is too rough to count as a value, and the plasmon gets none either.", "Up to 8 eV, the mean ε₂ of the transitions between bands has local peaks of 17 at 3.0 eV, 21 at 3.8 eV and 17 at 6.3 eV. It is already over 1 at 0.3 eV, the lowest energy that is looked at, so no onset is given.", "Between 0.5 and 5 eV, a small sphere of it in water absorbs with its most prominent peak at 4.92 eV, where its cross-section for each volume is 34 μm² per μm³ and ε is 2.4 + 13i. The sphere's plasmon needs ε₁ near −3.5 and a small ε₂.", "The remaining notes are on the crystal's structure and ground state.", "The ground state's bands, in r²SCAN, touch or overlap only slightly, and that functional can close a real gap."]}, "run_times": {"this_property": ["r²SCAN single point with independent-particle optics (3 atoms, 1,024 k-points, 28 empty bands): 2.1 min on 4 vCPUs (AMD EPYC)."]}}